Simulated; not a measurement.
{"formula": "LuAu3Al7", "space_group": "R-3c", "property": "relaxed structure and formation energy", "method": {"name": "r²SCAN", "program": "our DFT code", "known_error": "On alloys and other crystals with few anions or none in our tests, it missed measured formation enthalpies by 0.05 eV per atom and volumes by 1.5% on average. Its competing phases and elements may have used one too. Put on one zero, their energies agreed within 0.13 meV per atom in nine of ten, but about one magnetic run in fifty ended in another state."}, "notes": ["A learned potential took the relaxation's first steps, and DFT finished it. No distortion of lower symmetry was looked for, except any that an order of spins or orbitals brings, so the crystal may be unstable against one.", "The values with spin–orbit coupling rest on a further run, with no atom moved. All the others leave it out. In our tests on six compounds, our DFT code and VASP differed by 0.01 eV per atom on average in the coupling's effect on the formation energy.", "The hull is built from a list of measured and predicted phases of these elements, in the same method. Most of those were relaxed by a learned potential and then loosely by DFT, which in a few left the potential's cell as it was.", "In our tests the cohesive energies of 22 transition metals missed by 0.4 eV per atom on average, and a compound carries its elements' errors in proportion.", "The states at the Fermi level are averaged over about 0.1 eV.", "A label such as Al1 counts that element's sites, in the structure's order.", "The formation energy is relative to hcp Lu (ferromagnetic in r²SCAN, unlike the real metal; the moments lower it by about 25 meV per atom), fcc Au and fcc Al.", "Our list of phases has no other structure of this formula, so none was compared."], "structure": {"cell": {"a": 8.016, "c": 20.891}, "sites": [["Lu", "6b", 0, 0, 0], ["Au", "18e", 0.3263, 0, 0.25], ["Al", "6a", 0, 0, 0.25], ["Al", "36f", 0.01, 0.2054, 0.1372]], "relaxed_in": "r²SCAN", "before_relaxation": {"source": "a measured one from the Crystallography Open Database", "space_group": "R-3c", "cell": {"a": 7.991, "c": 20.913}, "sites": [["Lu", "6b", 0, 0, 0], ["Au", "18e", 0.3269, 0, 0.25], ["Al", "6a", 0, 0, 0.25], ["Al", "36f", 0.0106, 0.208, 0.1373]]}}, "values": {"formation_energy_eV_per_atom": -0.526, "energy_above_hull_meV_per_atom": 6, "cohesive_energy_eV_per_atom": 4.14, "band_gap_eV": 0.0, "states_at_fermi_level_per_eV_per_atom": 0.18, "unenhanced_sommerfeld_coefficient_mJ_per_K2_per_mol_of_atoms": 0.43, "density_g_per_cm3": 8.18, "volume_Å3_per_atom": 17.62, "magnetic_order": "none", "formation_energy_with_spin_orbit_eV_per_atom": -0.56, "band_gap_with_spin_orbit_eV": 0.0, "states_at_fermi_level_with_spin_orbit_per_eV_per_atom": 0.17, "dimensions_of_bonding": 3, "is_polar": false, "nearest_neighbours_Å": {"Au–Al": 2.57, "Lu–Au": 3.21}, "neighbours": {"Lu": "6 Au at 3.21 Å and 12 Al (6 at 3.29 and 6 at 3.34 Å)", "Au": "7 Al (4 at 2.57, 1 at 2.62 and 2 at 2.64 Å) and 2 Lu at 3.21 Å", "Al1": "3 Au at 2.62 Å and 6 Al at 2.85 Å", "Al2": "3 Au (2 at 2.57 and 1 at 2.64 Å), 5 Al at 2.78 to 2.87 Å and 2 Lu at 3.29 and 3.34 Å"}, "lowest_mixture_of_other_formulas": [{"formula": "AuAl2", "space_group": "Fm-3m", "share_of_atoms": 0.6, "formation_energy_eV_per_atom": -0.483, "structure_is_from": "the Materials Project"}, {"formula": "Lu3Au4Al7", "space_group": "C2/m", "share_of_atoms": 0.255, "formation_energy_eV_per_atom": -0.694, "structure_is_by_analogy": true}, {"formula": "LuAl3", "space_group": "Pm-3m", "share_of_atoms": 0.145, "formation_energy_eV_per_atom": -0.449, "structure_is_from": "the Materials Project"}], "energy_above_that_mixture_meV_per_atom": 6}, "measured": ["Measured at an unlisted temperature: a = 7.991 Å and c = 20.913 Å (Latturner et al., Journal of Solid State Chemistry 170, 48, 2003; COD 1534419). The relaxed volume is 0.5% larger. In the measured cell, the relaxed fractional coordinates put every atom within 0.02 Å of its measured place.", "Measured: volume 17.52 Å³/atom (diffraction)."], "notes_on_the_results": {"notes": ["The relaxed crystal is itself among the listed phases, one from the Materials Project, and the Materials Project or the COD lists a sample in its space group.", "No lower state came from starting with parallel spins."]}, "run_times": {"relaxation_and_ground_state": ["Our DFT code, r²SCAN single point, 2 runs (22 atoms): 20 s (3×3×3 k-mesh, spin-polarised) and 33 s (108 k-points, light settings) on 4 vCPUs.", "Our DFT code, r²SCAN single point, 3 runs (22 atoms): from 12 s (108 k-points, spin-polarised, light settings) to 14 s (6×6×6 k-mesh) on 16 vCPUs (AMD EPYC), summing to 39 s.", "Our DFT code, r²SCAN relaxation (22 atoms, 100 k-points, 4 steps): 12 s on 16 vCPUs (AMD EPYC).", "Our DFT code, r²SCAN single point with band energies (22 atoms, 5×5×5 k-mesh, bands at 65 k-points): 13 s on 16 vCPUs (Intel Xeon).", "Our DFT code, r²SCAN single point with density of states (22 atoms, 4×4×4 k-mesh, 8×8×8 k-mesh for the density of states): 13 s on 16 vCPUs (AMD EPYC).", "Our DFT code, r²SCAN+SOC single point with density of states (22 atoms, 4×4×4 k-mesh, 8×8×8 k-mesh for the density of states): 41 s on 16 vCPUs (AMD EPYC).", "Together these used 35 vCPU-minutes."]}}